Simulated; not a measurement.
{"formula": "Tl2ZnNiF6", "space_group": "P4/mmm", "property": "effective masses", "method": {"name": "r²SCAN+U without spin–orbit coupling or phonons, as the bare bands' conductivity masses, averaged over each edge's carriers at 300 K", "program": "The DFT code and BoltzTraP2 26.3.1", "known_error": "We have no test on magnets, whose masses depend strongly on the functional and the U."}, "notes": ["A carrier's mass is the harmonic mean over directions.", "The distance to the next band is the least at one k-point, among the states within 0.1 eV of the edge.", "Spin–orbit coupling on its heavy atoms can change the masses markedly.", "The moments are held in their order, which a real crystal may have lost at 300 K. Another order, even of nearly the same energy, can halve or double a heavy mass.", "These masses can depend strongly on the U, and with the same U two codes differed by a quarter in one of our tests. Real carriers in such a crystal may hop as small polarons, which are left out.", "The remaining notes are on the crystal's structure and ground state.", "In our tests on five chlorides and bromides, the gap in r²SCAN with a U was up to 1.5 eV too narrow. We have tested no fluoride, whose gap may be several eV too narrow.", "r²SCAN+U can choose the wrong magnetic order, or give one to a crystal that really has none."], "structure": {"cell": {"a": 5.808, "c": 4.101}, "sites": [["Tl", "2e", 0, 0.5, 0.5], ["Zn", "1a", 0, 0, 0], ["Ni", "1c", 0.5, 0.5, 0], ["F", "1b", 0, 0, 0.5], ["F", "1d", 0.5, 0.5, 0.5], ["F", "4j", 0.2514, 0.2514, 0]], "relaxed_in": "r²SCAN+U (U = 2.4 eV on Ni)", "starting_structure": "a calculated one, made by putting other elements into a structure from the Materials Project or the Crystallography Open Database and relaxing it with the learned potential PET-OMat"}, "values": {"electron_mass_mₑ": 0.95, "electron_masses_by_direction_mₑ": {"in the ab plane": 0.83, "along c": 1.3}, "electron_density_of_states_mass_mₑ": 0.9, "effective_density_of_conduction_states_at_300_K_per_cm3": 2.1e+19, "distance_to_the_next_conduction_band_of_its_spin_eV": 0.1, "hole_mass_mₑ": 2.0, "hole_masses_by_direction_mₑ": {"in the ab plane": 2.0, "along c": 1.9}, "hole_density_of_states_mass_mₑ": 5.3, "effective_density_of_valence_states_at_300_K_per_cm3": 3e+20, "distance_to_the_next_valence_band_of_its_spin_eV": 0.0}, "ground_state": {"method": "r²SCAN+U", "program": "dft", "energy_above_hull_meV_per_atom": 1, "magnetic_order": "antiferromagnetic"}, "notes_on_the_results": {"notes": ["Three bands of one spin meet at the valence top, to within 5 meV.", "The magnetic cell is twice as large as the crystal's primitive cell. That folds the bands, so the next band can be the same one, brought from another wavevector."]}, "run_times": {"this_property": ["r²SCAN+U single point with band energies, 6 runs (20 atoms, 192 k-points, spin-polarised): from 8 s (bands at 27 k-points) to 1.9 min (bands at 320 k-points) on 16 vCPUs, summing to 5.2 min.", "BoltzTraP2, band interpolation and Boltzmann transport (20 atoms, 12 bands, 448 irreducible k-points): 12 s on 4 vCPUs (AMD EPYC).", "Together these used 84 vCPU-minutes."]}}